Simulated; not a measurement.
{"formula": "Pb2Cu(BO3)2", "space_group": "P2_1/c", "property": "electronic permittivity and Born charges", "method": {"name": "HSE06 perturbation theory, with the ions held, on the structure from r²SCAN, in its magnetic order", "program": "dft", "known_error": "In our tests of HSE06 on 15 magnetic insulators, beside four in which it gave no value or didn't finish, the electronic permittivity was typically 6% from the measured one, and no crystal's mean error was much over 10%, except in two compounds of Eu, whose values were 20 and 51% too high."}, "notes": ["The indices and the reflectance, at normal incidence, hold well below the gap and above the vibrations, and the polarisability is by Clausius and Mossotti's relation. A single permittivity is a mean over directions, and the single index and the reflectance follow from the mean electronic permittivity. The principal indices are listed lowest first, and the birefringence is their spread.", "Tensors have x along a and y in the plane of a and b, and a Born tensor is that of the atom at its site's listed position, with a row for each direction of the field. An element's sites are numbered in the structure's order.", "The structure's stability wasn't tested in HSE06.", "The values leave out spin–orbit coupling.", "The remaining notes are on the crystal's structure and ground state.", "r²SCAN binds monovalent Cu in oxides too weakly against divalent Cu and the metal, by about 0.1 eV for each Cu atom in our test against measurement. So it makes Cu₂O unstable against CuO and Cu, though the real one is stable.", "r²SCAN can choose the wrong magnetic order, or give one to a crystal that really has none."], "caution": "The crystal's structure or ground state is in some doubt; see the notes after the results.", "structure": {"cell": {"a": 5.661, "b": 8.793, "c": 6.187, "beta": 115.07}, "sites": [["Pb", "4e", 0.3077, 0.1081, 0.6636], ["Cu", "2a", 0, 0, 0], ["B", "4e", 0.2343, 0.7485, 0.8426], ["O", "4e", 0.0089, 0.6814, 0.3207], ["O", "4e", 0.2359, 0.5944, 0.7919], ["O", "4e", 0.4703, 0.6777, 0.4139]], "relaxed_in": "r²SCAN", "starting_structure": "a calculated one from the Materials Project"}, "values": {"electronic_permittivity": 4.28, "refractive_index": 2.07, "principal_refractive_indices": [1.994, 2.081, 2.127], "birefringence": 0.133, "reflectance_below_the_gap": 0.121, "electronic_polarisability_Å3_per_formula_unit": 17.4, "electronic_permittivity_tensor": [[4.48, 0, 0.15], [0, 4.33, 0], [0.15, 0, 4.02]], "born_charges_e": [{"site": "Pb", "mean": 3.35, "tensor": [[3.5, -0.02, 0.1], [-0.06, 3.22, 0.19], [0.09, -0.01, 3.32]]}, {"site": "Cu", "mean": 2.0, "tensor": [[1.26, -0.63, 0.23], [-0.65, 2.39, -0.06], [0.02, -0.12, 2.35]]}, {"site": "B", "mean": 2.09, "tensor": [[3.06, -0.25, 0.46], [-0.44, 2.5, 0.35], [0.62, 0.54, 0.72]]}, {"site": "O1", "mean": -2.05, "tensor": [[-2.53, -0.2, -0.14], [-0.33, -2.09, 0.05], [-0.16, -0.04, -1.53]]}, {"site": "O2", "mean": -2.11, "tensor": [[-2.33, -0.05, -0.18], [-0.15, -2.46, -0.19], [-0.13, -0.33, -1.55]]}, {"site": "O3", "mean": -2.27, "tensor": [[-2.32, -0.06, -0.36], [-0.16, -2.36, 0.49], [-0.43, 0.55, -2.14]]}]}, "ground_state": {"method": "r²SCAN", "program": "dft", "energy_above_hull_meV_per_atom": 5, "magnetic_order": "ferromagnetic", "kind_of_order_is_decided_in_this_method": false}, "notes_on_the_results": {"notes": ["The remaining notes are on the crystal's structure and ground state.", "The magnetic order is undecided, since the lowest states are too close to rank with confidence.", "The gap depends on the order: in r²SCAN and on the same k-points, another state, with opposed spins and no net moment, has a gap that is 0.26 eV wider.", "Without a U, the gap in r²SCAN of a compound with moments on an open d shell can be several times too narrow."]}, "run_times": {"this_property": ["HSE06 single point (22 atoms, 20 k-points, spin-polarised): 31 s on 16 vCPUs (Intel Xeon).", "HSE06 DFPT permittivity and Born charges with their ground state (22 atoms, 20 k-points, further k-points of its own for the field's response, spin-polarised): 6.1 min on 32 vCPUs (AMD EPYC).", "Together these used 3.4 vCPU-hours."]}}